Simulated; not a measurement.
{"formula": "Bi3In5S12", "space_group": "C2/m", "property": "point defect", "of": {"defect": "S on Bi's site", "site": ["Bi", "4i", 0.3228, 0, 0.7698]}, "method": {"name": "HSE06 supercell at one k-point, with the atoms held where r²SCAN left them after a search in PBEsol, and corrected for its size", "program": "VASP 6.6.1, with our DFT code for the band gap and the permittivities, and pydefect 0.10.1 for the correction"}, "notes": ["Only the nearest neighbours are listed, so longer bonds may be left out.", "The remaining notes are on the crystal's structure and ground state.", "With spin–orbit coupling a gap in r²SCAN is usually too narrow, so it needn't be nearer the real one than the gap without."], "caution": "Some of these results are doubtful; see the notes after them.", "values": {"host_band_gap_eV": 2.09, "stable_charges": null, "transition_levels": [{"charges": "+1/-1", "above_valence_band_eV": null, "below_conduction_band_eV": null}]}, "structure": {"cell": {"a": 33.42, "b": 3.893, "c": 14.465, "beta": 90.37}, "sites": [["Bi", "4i", 0.1344, 0, 0.4855], ["Bi", "4i", 0.3228, 0, 0.7698], ["Bi", "4i", 0.447, 0, 0.2903], ["In", "2a", 0, 0, 0], ["In", "2c", 0, 0, 0.5], ["In", "4i", 0.0699, 0, 0.22], ["In", "4i", 0.2179, 0, 0.9161], ["In", "4i", 0.3264, 0, 0.2799], ["In", "4i", 0.4022, 0, 0.0058], ["S", "4i", 0.0057, 0, 0.3186], ["S", "4i", 0.0621, 0, 0.9013], ["S", "4i", 0.1144, 0, 0.6816], ["S", "4i", 0.1251, 0, 0.1028], ["S", "4i", 0.1931, 0, 0.3483], ["S", "4i", 0.2217, 0, 0.7372], ["S", "4i", 0.2277, 0, 0.0902], ["S", "4i", 0.3185, 0, 0.459], ["S", "4i", 0.3376, 0, 0.1016], ["S", "4i", 0.397, 0, 0.6897], ["S", "4i", 0.4473, 0, 0.473], ["S", "4i", 0.4661, 0, 0.8947]], "relaxed_in": "r²SCAN", "starting_structure": "a calculated one from the Materials Project"}, "ground_state": {"method": "r²SCAN", "program": "our DFT code", "energy_above_hull_meV_per_atom": 10, "magnetic_order": "none"}, "notes_on_the_results": {"notes": ["Charges from +1 to −1 were calculated, in a supercell of 120 atoms whose images lie 11.7 Å apart. There, at one mean-value k-point, away from Γ, VASP relaxed 13 defect structures with PBEsol, and then, with r²SCAN, the best at each charge that the defect held. A relaxation stops, often at its first step in the second functional, once it is predicted to gain under 4 meV more in the first or 8 meV in the second, and that gain is counted. One that runs out of steps may have up to 50 meV left. The size correction (after Kumagai and Oba) uses a static permittivity of 28 to 63 by axis. Of three sites it is on the one that is lowest at a charge of +1, by 0.41 and 0.43 eV in PBEsol. Its other charges were started only there, and on another site its levels may differ. Of the six sites that Bi has, only three were calculated.", "VASP then ran HSE06 on two of the defect's structures and on the perfect cell, with the atoms held. Those are the states that were stable in r²SCAN or might become so, and the hybrid hasn't tested any other charge. The valence-band top is the perfect cell's highest level, moved by r²SCAN's step from its k-point to the true top, and the gap of 2.1 eV is HSE06's by our DFT code. These values leave out spin–orbit coupling, which narrows the ground state's gap by 0.12 eV.", "As the Fermi level rises through the gap, the defect's charge seems to go from +1 to −1. (+1/−1) isn't settled: at a charge of 0, the search for a trapped electron found only one that has at most a quarter of its orbital on any one atom, and whose depth this method can't give. Whatever that state's energy, the charges +1 and −1 cross 1.29 eV above the valence-band top and 0.80 eV below the conduction-band bottom, so the donor level is at least that deep. The charge of −1 may not be stable at all, since the state at a charge of 0 may lie lower.", "Counting from the valence-band top, the study from r²SCAN's energies, in the same gap, has (+1/−1) unsettled at 1.26 eV.", "At a charge of +1, it has 5 S at 2.04 to 3.38 Å, where Bi had 5 S at 2.64 to 3.19 Å, and lies 0.8 Å off the site. At a charge of −1, it has 2 S at 2.07 Å, where Bi had 5 S at 2.64 to 3.19 Å (of which 3 S are now 3.27 to 3.44 Å away), and lies 0.4 Å off the site.", "The remaining notes are on the crystal's structure and ground state.", "The crystal's relaxation began in space group P1 with 40 atoms in the primitive cell, and ended within 0.03 Å of the higher symmetry of space group C2/m.", "The ground state's band edges weren't searched for again with spin–orbit coupling, so its gap with that may be too wide.", "Spin–orbit coupling narrows the gap in r²SCAN little, if at all. In our tests on such compounds of Pb, Bi or Po, that gap was typically 20 to 30% narrower than HSE06's, which may itself be too wide."], "on_the_method": {"known_error": "This sort of defect wasn't checked systematically, but donors' levels deeper than 0.1 eV were 0.3 eV from measured ones on average, and anion vacancies' 0.5 eV."}}, "run_times": {"this_property": ["Our DFT code, r²SCAN single point, 2 runs (40 atoms): 12 s (10 k-points) and 76 s (48 k-points) on 16 vCPUs (Intel Xeon).", "Our DFT code, HSE06 single point with band energies (40 atoms, 6 k-points, bands at 4 k-points): 5.5 min on 32 vCPUs (Intel Xeon).", "Our DFT code, r²SCAN single point with band energies (40 atoms, 20 k-points, bands at 4 k-points): 17 s on 16 vCPUs (AMD EPYC).", "Our DFT code, r²SCAN DFPT Γ-point phonons, permittivity and Born charges with their ground state (40 atoms, 20 k-points, further k-points of its own for the field's response): 21 min on 16 vCPUs (Intel Xeon).", "Our DFT code, r²SCAN DFPT Γ-point phonons with their ground state (40 atoms, 64 k-points): 74 min on 16 vCPUs (Intel Xeon).", "pydefect, finite-size charge corrections, 17 runs: 3 to 5 s each on 4 vCPUs, summing to 58 s.", "Its runs, timed or not, include those on the perfect crystal, and the semilocal search for the defect's structures."]}}